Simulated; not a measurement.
{"formula": "BaSiO3", "space_group": "R-3m", "property": "quasiparticle band gap", "method": {"name": "G₀W₀ from r²SCAN, without phonons or spin–orbit coupling, but for the values that name the coupling", "program": "dft", "known_error": "In our tests on 25 oxides such as SnO₂, CaO and LaAlO₃, G₀W₀ from r²SCAN missed 12 measured band gaps by 0.4 eV on average, either way, and lay 0.3 above 13 edges of absorption."}, "notes": ["For the gap with spin–orbit coupling, each band edge is moved as the coupling moves it in r²SCAN.", "Excitons absorb light below this gap: by some tens of meV in a covalent semiconductor, by up to several tenths of an eV in an oxide, and by 1 to 4 eV where molecular ions or separate groups, such as NO₂⁻ or VO₄³⁻, hold them.", "The DFT code gives the quasiparticle levels, and our own scripts extrapolate them in plane waves and k-points and interpolate them onto a denser mesh of k-points.", "Coordinates of k are in the reciprocal axes of the conventional cell.", "The remaining notes are on the crystal's structure and ground state.", "A real form can lie above another if it is made at high pressure or temperature. DFT can also misrank two forms, as r²SCAN puts rutile above anatase, and hcp Co above bcc."], "caution": "Some of these results are doubtful; see the notes after them.", "values": {"band_gap_eV": 6.37, "gap_type": "indirect", "valence_top_at": "zone-boundary point k = (0, 0, 1.5)", "conduction_bottom_at": "Γ", "least_direct_gap_eV": 6.65, "least_direct_gap_at": "Γ", "numerical_error_eV": 0.09, "quasiparticle_weight_at_valence_top": 0.8, "quasiparticle_weight_at_conduction_bottom": 0.84, "gap_between_the_same_states_in_r²SCAN_eV": 4.32, "gap_between_the_same_states_with_bare_exchange_eV": 14.4, "band_gap_with_spin_orbit_eV": 6.37, "least_direct_gap_with_spin_orbit_eV": 6.65}, "structure": {"cell": {"a": 5.552, "c": 19.967}, "sites": [["Ba", "3a", 0, 0, 0], ["Ba", "6c", 0, 0, 0.2135], ["Si", "3b", 0, 0, 0.5], ["Si", "6c", 0, 0, 0.3806], ["O", "9e", 0.5, 0, 0], ["O", "18h", 0.1413, 0.8587, 0.5583]], "relaxed_in": "r²SCAN", "starting_structure": "a calculated one from the Materials Project"}, "ground_state": {"method": "r²SCAN", "program": "dft", "energy_above_hull_meV_per_atom": 256, "band_gap_eV": 4.32, "magnetic_order": "none"}, "notes_on_the_results": {"notes": ["Those differ slightly, which adds to the error of any difference between the runs, and can by itself fail a check.", "On 32 k-points, with the screening and the empty bands cut off at 100 eV, G₀W₀'s gap is an unconverged 5.87 eV. Extrapolating the mesh, from 16 and 32 points, changes that by −0.01 eV. Extrapolating the basis, by runs with harder PAW files and cutoffs of up to 260 eV on a coarser mesh, and by a remainder that is fitted to higher cutoffs in small cells, changes it by +0.51 eV. The numerical error is about ±0.09 eV, mostly from the basis.", "Spin–orbit coupling changes r²SCAN's gap by under 0.02 eV.", "The remaining notes are on the crystal's structure and ground state.", "The crystal lies 256 meV per atom above another structure of this formula, one from the Materials Project in space group C2/c."]}, "run_times": {"this_property": ["G₀W₀@r²SCAN quasiparticle energies with their ground state, 3 runs (15 atoms, 451 bands, 100 eV screening cutoff): from 8 s (4 k-points) to 23 s (32 k-points) on 4 vCPUs (AMD EPYC), summing to 44 s.", "G₀W₀@r²SCAN quasiparticle energies with their ground state, 2 runs (15 atoms, 4 k-points): 58 s (482 bands, 105 eV screening cutoff) and 1.8 min (903 bands, 165 eV screening cutoff) on 4 vCPUs (AMD EPYC).", "G₀W₀@r²SCAN quasiparticle energies with their ground state (15 atoms, 4 k-points, 1,739 bands, 260 eV screening cutoff): 73 s on 16 vCPUs (AMD EPYC).", "r²SCAN single point with band energies (15 atoms, 4×4×4 k-mesh, bands at 2 k-points): 8 s on 4 vCPUs (AMD EPYC).", "r²SCAN+SOC single point with band energies (15 atoms, 4×4×4 k-mesh, with a search for the band edges over many further k-points): 13 s on 16 vCPUs (Intel Xeon).", "Together these used 38 vCPU-minutes."]}}